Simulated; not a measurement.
{"property": "the formation energy and dipole of a step, from a vicinal face", "crystal": "NiSi₂, in the fluorite structure", "terrace": "(111)", "step": "the A step (close-packed, with a square microfacet)", "vicinal_face": "(335)", "PBEsol_sizes_ang": {"terraces' width": 12.11, "step's period": 3.81, "step's height": 3.11}, "series": ["The A step (close-packed, with a square microfacet) on NiSi₂(111), by the terraces' width", "The A step (close-packed, with a square microfacet) between (111) terraces, on the (335) faces of fluorite crystals, by the crystal"], "method": "Plane-wave PAW DFT in VASP 6.6.1, in r²SCAN+rVV10, PBEsol, RPBE and LDA, with the datasets Si and Ni (made for PBE), a cutoff of 400 eV and 0.3 eV of first-order Methfessel–Paxton smearing, from which the energies are extrapolated to none. In rVV10, b is 11.95. PBEsol relaxed the atoms, keeping their symmetry, until no force passed 0.009 eV/Å, with rough real-space projectors and 16 k-points in the whole zone. Each method's energy is a single point on that structure, stretched to the method's own bulk lattice, on 88 k-points in PBEsol and as dense a mesh in the others. Each slab's energy includes a small correction for the truncation of its Ewald sum. The runs have no spin. There is no spin–orbit, zero-point or thermal term. No reconstruction was tried, though some real faces and edges have one.", "definitions": "A vicinal face is a regular staircase of terraces and steps, each one layer high. The step's energy is the face's energy less that of its terraces, for each period or length of step, so it includes the steps' interaction at this spacing. The terraces' part is read from a straight line through the energies of relaxed flat slabs of 3 to 8 layers, whose single points have 841 k-points, at as many Ni atoms for the area projected on the terrace. That fit, and the mean that gives the terrace's work function, weight the thicker slabs more. A layer is the three atomic planes Si–Ni–Si, and the terrace ends in a whole one. The edge can end at different rows of atoms, and 3 such endings are given, from the lowest in PBEsol up. Each is the one that lacks fewest neighbours for its composition, of those in which each of the layer's planes ends in a whole row. Compositions that are off by 1.5 atoms or more in each period weren't tried, nor edges with a singly bonded atom. No edge with partly filled rows or swapped atoms was tried. An edge with more or less Si has an energy that depends on the chemical potentials. It's given midway between the limits that the pure elements set at 0 K, and at each limit, though other compounds may narrow that range. The dipole is the fall in the work function from the flat terrace's, times the face's area for each period of step and the vacuum's permittivity, and is positive with its positive end outward. Each slab was cut from the bulk crystal with a centre of inversion, so that its two faces are alike, and no atom is held. Lengths are in Å, and atoms are listed from the outermost in. Neighbours are those within 2.80 Å as cut. An atom's move and the mean change in its distances to them are from the slab as cut. Its d centre is the mean energy of its filled d states, relative to the Fermi level.", "known_errors": "This method missed our check against 13 measured step energies, some of which are free energies at high temperature. r²SCAN+rVV10's median error was 17% (PBEsol 11%, LDA 14%, RPBE 41%), within our mark of 20%, but only 61% of clearly different pairs came in the right order, where we asked for 80%. Its eight values on Cu, Ag, Pt and Pb were all within 20%, and two on TiN(100) within 31%. On Nb(110) it was five times the measured value, whose surface probably held oxygen. Its dipoles were 28% under the measured one on Cu(111), and 76% under on Pt(111). In PBEsol tests, steps' energies on Cu(111), Cu(100), Ru(0001), Mo(110) and Ir(111) stayed within ±1.5% in slabs 16 to 24 Å thick. Al's were up to 17% higher at 18 Å than at 24 Å with a denser k-mesh and wider smearing, and their dipoles were up to 3.5 times as large, or of the other sign. From 24 to 36 Å, four of Al's then stayed within ±3%, though their dipoles still moved by 10 to 28%. One on Ir(110) varied by ±9% from 18 to 30 Å, one on Pb(100) by ±10% from 18 to 24 Å, and one on Pb(111) by ±13% from 18 to 36 Å. On wide terraces of Cu and Ag, a k-mesh 1.7 times as dense each way moved them by 1 to 3%. Relaxing in each method moved those on Cu, Ru, Mo and TiN(100) by at most 0.5%. None of 13 steps found a lower structure when shaken in a cell twice as long.", "endings": [{"ending": "the first, in which the atom with fewest neighbours is Si, with 5, and each period has no excess of either element", "step_energy_meV_per_period": {"r²SCAN+rVV10": 729, "PBEsol": 751, "RPBE": 573, "LDA": 785}, "step_energy_meV_per_ang": {"r²SCAN+rVV10": 191.8, "PBEsol": 197.0, "RPBE": 147.9, "LDA": 207.1}, "agreement": "The methods agree on its sign, and their range is 30% of their mean.", "changes_in_PBEsol's_energy_per_period_in_numerical_checks": {"a slab about 13 Å thick in place of 18": "-21 meV (3%)", "a k-mesh about 1.25 times as coarse each way": "+4 meV (1%)", "the two flat slabs of the nearest thicknesses in place of the line through all": "-28 meV (4%)"}, "trial_with_spin": "In r²SCAN+rVV10, on the relaxation's k-mesh and begun with 1 μB on each transition-metal atom, the thinner slab kept no moment over 0.05 μB.", "vicinal_face's_surface_energy_J_per_m2": {"r²SCAN+rVV10": 1.56, "PBEsol": 1.44, "RPBE": 1.053, "LDA": 1.508}, "vicinal_face's_work_function_eV": {"r²SCAN+rVV10": 4.94, "PBEsol": 4.82, "RPBE": 4.67, "LDA": 4.98}, "step_dipole_debye_per_period": {"r²SCAN+rVV10": -0.331, "PBEsol": -0.319, "RPBE": -0.246, "LDA": -0.352}, "change_in_PBEsol's_dipole_on_the_thinner_slab": "-0.013 debye (4%)", "in_PBEsol": {"missing_neighbours_per_period_beyond_the_terraces'": 2.67, "fall_in_the_step's_energy_by_relaxation_meV_per_period": 236, "slab": {"face": "(335)", "atoms": {"Si": 42, "Ni": 21}, "thickness_in_the_terrace's_layers": 5.7, "cell_ang": [[3.813, 0.0, 0.0], [1.906, 12.5, 0.0], [0.0, 0.0, 28.9]], "upper_face's_atoms_that_lack_neighbours": ["Si at 3.81 4.72 22.73; 6 neighbours; moved by +0.00 +0.06 -0.14; bonds -1.9%", "Ni at 3.81 7.00 22.49; 5 neighbours; moved by +0.00 +0.03 -0.18; bonds -3.1%; d centre -2.53 eV", "Si at 3.81 9.30 22.37; 5 neighbours; moved by +0.00 +0.00 -0.10; bonds -2.8%", "Si at 1.91 1.42 21.98; 6 neighbours; moved by +0.00 -0.04 -0.08; bonds -1.9%", "Ni at 1.91 3.73 21.79; 7 neighbours; moved by +0.00 -0.05 -0.06; bonds -0.6%; d centre -3.17 eV", "Si at 1.91 6.10 21.70; 9 neighbours; moved by +0.00 +0.00 +0.06; bonds -0.6%", "Si at 1.91 10.65 21.40; 8 neighbours; moved by +0.00 -0.11 +0.17; bonds +1.4%", "Ni at 3.81 0.49 21.03; 7 neighbours; moved by +0.00 -0.10 +0.00; bonds -0.5%; d centre -3.15 eV"]}}}, {"ending": "the second, in which the atom with fewest neighbours is Si, with 5, and each period has 1 more Si atom than the crystal and its terraces would have", "step_energy_meV_per_period": {"r²SCAN+rVV10": 1065, "PBEsol": 936, "RPBE": 895, "LDA": 966}, "step_energy_meV_per_ang": {"r²SCAN+rVV10": 280.3, "PBEsol": 245.5, "RPBE": 231.1, "LDA": 254.6}, "agreement": "The methods agree on its sign, and their range is 18% of their mean.", "step_energy_at_the_Ni-rich_limit_meV_per_period": {"r²SCAN+rVV10": 1337, "PBEsol": 1274, "RPBE": 1129, "LDA": 1311}, "step_energy_at_the_Si-rich_limit_meV_per_period": {"r²SCAN+rVV10": 794, "PBEsol": 598, "RPBE": 661, "LDA": 620}, "changes_in_PBEsol's_energy_per_period_in_numerical_checks": {"a slab about 13 Å thick in place of 18": "-31 meV (3%)", "a k-mesh about 1.25 times as coarse each way": "-3 meV (0%)", "the two flat slabs of the nearest thicknesses in place of the line through all": "-28 meV (3%)"}, "trial_with_spin": "In r²SCAN+rVV10, on the relaxation's k-mesh and begun with 1 μB on each transition-metal atom, the thinner slab kept no moment over 0.05 μB.", "vicinal_face's_surface_energy_J_per_m2": {"r²SCAN+rVV10": 1.673, "PBEsol": 1.502, "RPBE": 1.158, "LDA": 1.57}, "vicinal_face's_work_function_eV": {"r²SCAN+rVV10": 4.76, "PBEsol": 4.65, "RPBE": 4.55, "LDA": 4.78}, "step_dipole_debye_per_period": {"r²SCAN+rVV10": -0.109, "PBEsol": -0.1, "RPBE": -0.089, "LDA": -0.1}, "change_in_PBEsol's_dipole_on_the_thinner_slab": "-0.047 debye (47%)", "in_PBEsol": {"missing_neighbours_per_period_beyond_the_terraces'": 2.67, "fall_in_the_step's_energy_by_relaxation_meV_per_period": 162, "slab": {"face": "(335)", "atoms": {"Si": 44, "Ni": 21}, "thickness_in_the_terrace's_layers": 5.7, "cell_ang": [[3.813, 0.0, 0.0], [1.906, 12.5, 0.0], [0.0, 0.0, 30.5]], "upper_face's_atoms_that_lack_neighbours": ["Si at 1.91 7.99 24.22; 5 neighbours; moved by +0.00 +0.14 -0.28; bonds -2.9%", "Si at 3.81 4.72 23.56; 6 neighbours; moved by +0.00 +0.07 -0.12; bonds -2.0%", "Ni at 3.81 7.02 23.34; 7 neighbours; moved by +0.00 +0.04 -0.13; bonds -0.8%; d centre -3.24 eV", "Si at 3.81 9.42 23.26; 7 neighbours; moved by +0.00 +0.12 +0.00; bonds -1.2%", "Si at 1.91 1.45 22.80; 6 neighbours; moved by +0.00 -0.01 -0.06; bonds -1.6%", "Ni at 1.91 3.77 22.64; 7 neighbours; moved by +0.00 -0.01 -0.01; bonds -0.8%; d centre -3.30 eV", "Si at 1.91 10.70 22.12; 8 neighbours; moved by +0.00 -0.05 +0.09; bonds +0.5%", "Ni at 3.81 0.53 21.84; 7 neighbours; moved by +0.00 -0.05 +0.01; bonds -0.6%; d centre -3.26 eV"]}}}, {"ending": "the third, in which the atom with fewest neighbours is Ni, with 4, and each period has 1 fewer Si atom than the crystal and its terraces would have", "step_energy_meV_per_period": {"r²SCAN+rVV10": 1022, "PBEsol": 1048, "RPBE": 707, "LDA": 1112}, "step_energy_meV_per_ang": {"r²SCAN+rVV10": 268.8, "PBEsol": 275.0, "RPBE": 182.6, "LDA": 293.4}, "agreement": "The methods agree on its sign, and their range is 42% of their mean.", "step_energy_at_the_Ni-rich_limit_meV_per_period": {"r²SCAN+rVV10": 750, "PBEsol": 710, "RPBE": 473, "LDA": 767}, "step_energy_at_the_Si-rich_limit_meV_per_period": {"r²SCAN+rVV10": 1293, "PBEsol": 1387, "RPBE": 941, "LDA": 1458}, "changes_in_PBEsol's_energy_per_period_in_numerical_checks": {"a slab about 13 Å thick in place of 18": "-43 meV (4%)", "a k-mesh about 1.25 times as coarse each way": "-5 meV (0%)", "the two flat slabs of the nearest thicknesses in place of the line through all": "-36 meV (3%)"}, "trial_with_spin": "In r²SCAN+rVV10, on the relaxation's k-mesh and begun with 1 μB on each transition-metal atom, the thinner slab kept no moment over 0.05 μB.", "vicinal_face's_surface_energy_J_per_m2": {"r²SCAN+rVV10": 1.659, "PBEsol": 1.54, "RPBE": 1.096, "LDA": 1.62}, "vicinal_face's_work_function_eV": {"r²SCAN+rVV10": 4.6, "PBEsol": 4.52, "RPBE": 4.38, "LDA": 4.69}, "step_dipole_debye_per_period": {"r²SCAN+rVV10": 0.091, "PBEsol": 0.067, "RPBE": 0.139, "LDA": 0.014}, "change_in_PBEsol's_dipole_on_the_thinner_slab": "-0.045 debye (67%)", "in_PBEsol": {"missing_neighbours_per_period_beyond_the_terraces'": 2.67, "fall_in_the_step's_energy_by_relaxation_meV_per_period": 192, "slab": {"face": "(335)", "atoms": {"Ni": 22, "Si": 42}, "thickness_in_the_terrace's_layers": 6.0, "cell_ang": [[3.813, 0.0, 0.0], [1.906, 12.5, 0.0], [0.0, 0.0, 29.7]], "upper_face's_atoms_that_lack_neighbours": ["Si at 2.86 6.23 23.57; 6 neighbours; moved by +0.00 -0.02 -0.12; bonds -1.9%", "Ni at 2.86 8.44 23.28; 4 neighbours; moved by +0.00 -0.13 -0.21; bonds -5.3%; d centre -2.38 eV", "Si at 0.95 3.06 22.73; 6 neighbours; moved by +0.00 +0.01 -0.14; bonds -2.4%", "Ni at 0.95 5.34 22.58; 7 neighbours; moved by +0.00 -0.04 -0.09; bonds -1.1%; d centre -3.29 eV", "Si at 4.77 7.70 22.46; 9 neighbours; moved by +0.00 -0.01 +0.01; bonds -0.9%", "Si at 4.77 12.34 21.96; 6 neighbours; moved by +0.00 -0.01 -0.08; bonds -1.8%", "Ni at 2.86 2.14 21.80; 7 neighbours; moved by +0.00 -0.04 -0.04; bonds -1.1%; d centre -3.35 eV", "Si at 2.86 9.16 21.19; 9 neighbours; moved by +0.00 +0.00 -0.03; bonds -0.6%", "Ni at 2.86 11.45 20.98; 7 neighbours; moved by +0.00 -0.03 -0.04; bonds -1.1%; d centre -3.35 eV"]}}}], "terrace's_surface_energy_J_per_m2": {"r²SCAN+rVV10": 1.356, "PBEsol": 1.226, "RPBE": 0.894, "LDA": 1.282}, "terrace's_work_function_eV": {"r²SCAN+rVV10": 4.68, "PBEsol": 4.57, "RPBE": 4.48, "LDA": 4.7}, "crystal's_formation_energy_eV_per_formula_unit": {"r²SCAN+rVV10": -1.09, "PBEsol": -1.35, "RPBE": -0.94, "LDA": -1.38}, "bulk_lattices_ang": {"r²SCAN+rVV10": {"a": 5.376}, "PBEsol": {"a": 5.392}, "RPBE": {"a": 5.476}, "LDA": {"a": 5.363}}, "doubts": ["Some of these results are doubtful; see the notes after them."], "notes_on_the_results": {"doubts": ["Of the second ending: The thinner slab moves PBEsol's dipole of -0.100 debye by 0.047, so the dipoles are only rough.", "Of the third ending: The thinner slab moves PBEsol's dipole of 0.067 debye by 0.045, so the dipoles are only rough."]}, "run_times": ["r²SCAN+rVV10 fit of a bulk lattice, in VASP, 3 runs (1 to 3 atoms): 257 to 470 s each on 16 vCPUs (AMD EPYC).", "PBEsol fit of a bulk lattice, in VASP, 3 runs (1 to 3 atoms): 43 to 123 s each on 16 vCPUs (AMD EPYC).", "RPBE fit of a bulk lattice, in VASP, 3 runs (1 to 3 atoms): 58 to 82 s each on 16 vCPUs (AMD EPYC, Intel Xeon).", "LDA fit of a bulk lattice, in VASP, 3 runs (1 to 3 atoms): 60 to 122 s each on 16 vCPUs (AMD EPYC, Intel Xeon).", "PBEsol relaxation of a slab, in VASP, 6 runs (45 to 65 atoms): 491 to 1,055 s each on 32 vCPUs (AMD EPYC, Intel Xeon).", "r²SCAN+rVV10 single point of a slab, in VASP, 6 runs (45 to 65 atoms): 375 to 4,915 s each on 32 vCPUs (AMD EPYC).", "PBEsol relaxation of a slab, in VASP, 6 runs (9 to 24 atoms): 129 to 945 s each on 16 vCPUs (AMD EPYC).", "r²SCAN+rVV10 single point of a slab, in VASP, 7 runs (9 to 24 atoms): 321 to 1,868 s each on 16 vCPUs (AMD EPYC, Intel Xeon).", "PBEsol single point of a slab, in VASP, 9 runs (45 to 65 atoms): 626 to 2,114 s each on 32 vCPUs (AMD EPYC, Intel Xeon).", "PBEsol single point of a slab, in VASP, 6 runs (9 to 24 atoms): 83 to 506 s each on 16 vCPUs (AMD EPYC, Intel Xeon).", "RPBE single point of a slab, in VASP, 3 runs (63 to 65 atoms): 1,458 to 2,041 s each on 32 vCPUs (AMD EPYC).", "RPBE single point of a slab, in VASP, 6 runs (9 to 24 atoms): 113 to 579 s each on 16 vCPUs (AMD EPYC, Intel Xeon).", "LDA single point of a slab, in VASP, 3 runs (63 to 65 atoms): 1,118 to 1,475 s each on 32 vCPUs (AMD EPYC, Intel Xeon).", "LDA single point of a slab, in VASP, 6 runs (9 to 24 atoms): 104 to 566 s each on 16 vCPUs (AMD EPYC)."]}